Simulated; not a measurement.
{"title": "NF₃ breaking its N–F bond, on bare Si₀.₅Ge₀.₅(100), with buckled dimers (p(2×2))", "sort": "an etchant's dissociation", "process": "chemical etching, by neutral molecules or atoms in a vacuum, with no ions, light or solvent", "equation": "the surface + NF₃(g) → F (on 1 Si) + NF₂ (on 1 Ge)", "notation": "A star marks an atom that is bound to the rest of the solid, a dot a dangling bond, and (g) one molecule or atom in the gas.", "surface": "bare Si₀.₅Ge₀.₅(100), with buckled dimers (p(2×2)).", "molecules": ["NF₃, nitrogen trifluoride"], "series": [{"series": "A molecule breaks one of its bonds on a bare surface (the surface: bare Si₀.₅Ge₀.₅(100), with buckled dimers (p(2×2)))", "what_changes": "the etchant", "here": "NF₃"}, {"series": "A molecule breaks one of its bonds on a bare surface (the etchant: NF₃)", "what_changes": "the surface and its site", "here": "bare Si₀.₅Ge₀.₅(100), with buckled dimers (p(2×2))"}], "method": {"slab": "The slab was cut from the bulk crystal, with 7 atomic layers and an H-capped back. The lowest 2 layers and their H are held. For this record DFT relaxed all but the 32 held atoms of the slab's 72 (Ge₂₈Si₂₈H₁₆), in a periodic cell of 11.07 by 11.07 Å at 90° (1.22 nm²) that is 25 Å high. The cell's sides and the held atoms' places were set beforehand, with our DFT code, another plane-wave PAW code.", "dft": "Plane-wave PAW DFT in VASP 6.6.1, with a cutoff of 500 eV, a 2×2 mesh of k-points shifted from Γ by 0.5 and 0.5 of a step, Gaussian smearing of 0.01 eV and a dipole correction. Each gas is one molecule in a box, at the same cutoff. The PAW datasets are VASP's F_GW_new, Ge_GW, Ge_d, H_GW, N_GW_new and Si, whose projectors are applied in real space on slabs. Of an element's two, the one with the d shell as valence is for its atoms in the bonds that the search named, those that leave, those bound to N, O or F before the step, and a gas's. Structures were converged on r²SCAN+rVV10's own forces, to 0.03 eV/Å unless a doubt says otherwise, by our optimiser, in which a learned potential only chooses the next point. Each energy is then a single point from a fresh start, with its total moment held at a whole number. Where a closed shell on a slab had orbitals that polarise easily, or a narrow gap, a start with opposed moments was tried too, and a triplet if that won, if the gap was narrow or, in r²SCAN+rVV10, if one atom had filled and empty levels close together. A molecule with a small gap was tried at other total moments. Other methods began from r²SCAN+rVV10's moments, and on a slab kept an open shell's total. The lowest state is given, and that search can miss a lower one. The values in HSE06-D3(BJ), rev-vdW-DF2 and RPBE are such single points on r²SCAN+rVV10's structures, and not those methods' own minima or saddles. RPBE has no dispersion term, so can put a state that dispersion binds, as it does a large adsorbed molecule, far too high. Short launches in RPBE start each run, seed its spins, and print the charges of r²SCAN+rVV10's orbitals, which they then hold still. Their energies and forces, of which VASP can warn, aren't used. HSE06's exact exchange is on VASP's coarser grid (PRECFOCK = Fast), which by an estimate puts about 1% of such cases off by 0.02 to 0.05 eV, or over 10% of a small value.", "search": "Paths were searched with the potential PET-MAD (PET-MAD-S 1.6, learned from r²SCAN without spin), with D3(BJ) added. From 16 choices of reacting atoms it relaxed 110 poses with the bonds half made, tried to climb from 16 of them to saddles, and drove the bonds from 10 other starts, and found 10 paths, repeats included. The choices were of these sorts: with only F drawn to Ge; with only F drawn to Si; with F drawn to Si and N to Ge; with F drawn to Ge and N to Si; with F drawn to Ge and N to Ge. 6 of the lowest paths were then tried in DFT. The record gives one that runs downhill from the gas if there is one, and otherwise the lowest, preferring those without side reactions. Each saddle has a negative curvature in DFT, and was followed down on both sides. A lower path, or another reaction altogether, may exist. Any barrier between the gas and the path's start wasn't searched for in DFT. Beside those counts, a second search from 40 new starts, with another learned potential, offered DFT no further path. The lowest product was sought from poses of the whole gas, and then by 212 relaxations in another learned potential, with the fragments set down at random sites or as in like cases' products. DFT relaxed 4 of the forms that those searches gave. The times that are listed leave out those searches' runs on the potentials.", "zero_point_terms": "They are harmonic, from the vibrations of 8 atoms at and around the reacting bonds, with all the others held. DFT's are from central differences of 0.03 Å, which soften the turning of an X–H, so that a free H₂'s or HF's reads up to about 200i cm⁻¹. "}, "known_errors": ["This sort of step hasn't been checked against measurements. Where 17 saddles from the same search were set against experiments, mostly for small molecules on silicon and metals, r²SCAN+rVV10's energy from the gas was off by 0.38 eV on average (70% of their mean size), and too low in 16. These checks, and any counts of repeated searches, are from calculations in our DFT code, another code. The quickest 26 of 28 steps that were searched afresh in both codes had the same sort of outcome, though in one a search found only a part of the path. Their r²SCAN+rVV10 barriers and other energies differed by a mean 0.018 eV (under 2%), and by at most 0.05 eV but for two reaction energies (0.13 and 0.28 eV), whose searches probably found different products. The other 2 weren't compared.", "In a random 44 steps with a whole barrier, a harder search from another seed moved that by a mean 0.04 eV (3%), and lowered no highest saddle by over 0.05 eV, but in two it found only a barrier 0.3 or 0.5 eV (5 or 48%) higher. Of eight with a partial or stray path, it lowered one by 1.05 eV (75% of those barriers' mean). Of 11 with no barrier, it gave a saddle in one. ", "Energies are electronic ones, extrapolated to no smearing, with no zero-point, thermal or entropy terms and no spin–orbit coupling. They hold for this slab and coverage, and the slab's size wasn't varied for this case.", "The usual search tries only some starts, at nearby pairs of sites, so for a dissociation it can miss a much easier route, such as an attack from another side or by a farther atom."], "doubts": ["The alloy is one random arrangement, with each layer half Ge and every dimer Si–Ge, whereas Ge gathers at a real face."], "reacting_bonds": {"mechanism_searched": "One N–F bond parts. The halves were drawn towards open atoms of the surface, but are free to end anywhere, or to part further.", "site_and_mechanism": "with only F drawn to Si", "bonds_to_break": ["F74–N73"], "pairs_that_the_search_drew_together": ["Si53–F74"]}, "outcome": "One saddle was found on the path. The lowest product found with no other bond of the gas parted is F (on 1 Si) + NF₂ (on 1 Si).", "values": [{"quantity": "barrier", "definition": "The energy of the saddle less that of the adsorbed complex. The path itself starts 0.07 eV above the latter, and no barrier between those two was calculated.", "eV": {"r²SCAN+rVV10": 0.16, "HSE06-D3(BJ)": 0.27, "rev-vdW-DF2": 0.08, "RPBE": 0.02}, "agreement": "The slab's 3 methods with dispersion span 0.19 eV, or 119% of r²SCAN+rVV10's value.", "zero_point_term_to_add_eV": {"r²SCAN+rVV10": -0.03}}, {"quantity": "saddle's energy from the gas", "definition": "The energy of the saddle less that of the reactants apart. It's negative where the saddle lies below the gas's level.", "eV": {"r²SCAN+rVV10": -0.12, "HSE06-D3(BJ)": 0.11, "rev-vdW-DF2": -0.1, "RPBE": 0.32}, "agreement": "The slab's 3 methods with dispersion disagree on the sign, and span 0.23 eV, or 192% of r²SCAN+rVV10's value. RPBE, without dispersion, has the opposite sign to r²SCAN+rVV10.", "zero_point_term_to_add_eV": {"r²SCAN+rVV10": -0.01}}, {"quantity": "reverse barrier", "definition": "The energy of the saddle less that of the path's end.", "eV": {"r²SCAN+rVV10": 4.0, "HSE06-D3(BJ)": 4.01, "rev-vdW-DF2": 3.63, "RPBE": 3.58}, "agreement": "The slab's 3 methods with dispersion span 0.38 eV, or 9% of r²SCAN+rVV10's value.", "zero_point_term_to_add_eV": {"r²SCAN+rVV10": -0.02}}, {"quantity": "largest rise", "definition": "Each method's own largest rise from one state to a later one, between the reactants and the products, among the states that it calculated. In r²SCAN+rVV10 it's from the adsorbed complex to the saddle.", "eV": {"r²SCAN+rVV10": 0.16, "HSE06-D3(BJ)": 0.27, "rev-vdW-DF2": 0.08, "RPBE": 0.32}, "agreement": "The slab's 3 methods with dispersion span 0.19 eV, or 119% of r²SCAN+rVV10's value.", "zero_point_term_to_add_eV": {"r²SCAN+rVV10": -0.03}}, {"quantity": "adsorption energy", "definition": "The energy of the adsorbed complex less that of the reactants apart. It's negative where the gas binds, before it reacts. Only places near the reacting sites were searched.", "eV": {"r²SCAN+rVV10": -0.28, "HSE06-D3(BJ)": -0.16, "rev-vdW-DF2": -0.18, "RPBE": 0.3}, "agreement": "The slab's 3 methods with dispersion agree on the sign, and span 0.12 eV, or 43% of r²SCAN+rVV10's value. RPBE, without dispersion, has the opposite sign to r²SCAN+rVV10.", "zero_point_term_to_add_eV": {"r²SCAN+rVV10": 0.02}}, {"quantity": "reaction energy", "definition": "The energy of the path's end less that of the reactants apart. It's negative where the step releases energy. The product is the minimum in which this path ends, and may not be the lowest.", "eV": {"r²SCAN+rVV10": -4.12, "HSE06-D3(BJ)": -3.9, "rev-vdW-DF2": -3.73, "RPBE": -3.26}, "agreement": "The slab's 3 methods with dispersion agree on the sign, and span 0.39 eV, or 9% of r²SCAN+rVV10's value. RPBE, without dispersion, has the same sign as r²SCAN+rVV10.", "zero_point_term_to_add_eV": {"r²SCAN+rVV10": 0.01}}, {"quantity": "reaction energy to the lowest product found", "definition": "The energy of the same bond's splitting, to the lowest product of a separate search over sites and conformers, which a learned potential proposed and DFT relaxed. No path to that product was calculated. This case's series take this value. In it N73 is bonded to F76, F75 and Si51; F74 is bonded to Si49.", "eV": {"r²SCAN+rVV10": -4.73, "HSE06-D3(BJ)": -4.52, "rev-vdW-DF2": -4.35, "RPBE": -3.81}, "agreement": "The slab's 3 methods with dispersion agree on the sign, and span 0.38 eV, or 8% of r²SCAN+rVV10's value. RPBE, without dispersion, has the same sign as r²SCAN+rVV10."}], "rate_constants": {"about": "log₁₀ of rates in s⁻¹ over one saddle at one site, by harmonic transition-state theory. Each takes its method's energies, and r²SCAN+rVV10's quantum vibrations of the atoms that the zero-point terms cover, with those under 50 cm⁻¹ raised to that. The spread is that of the methods with dispersion. It isn't the whole error, since tunnelling, other paths, anharmonic motion and the other atoms' entropy are left out. None is given where a barrier is too low for the theory, or from a molecule that the method binds by under 3kT. They haven't been checked against measurements, and aren't rates of growth or etching.", "tables": [{"of": "From the gas over the saddle. It's for a free site and an ideal gas at 1 Torr, and holds while adsorbed molecules mostly desorb again. None is given where they would mostly fill the site.", "rates": [{"celsius": 25, "log10_per_second": {"r²SCAN+rVV10": 3.8, "HSE06-D3(BJ)": -0.1, "rev-vdW-DF2": 3.3, "RPBE": -3.8}, "spread_in_decades": 3.9}, {"celsius": 250, "log10_per_second": {"r²SCAN+rVV10": 3.2, "HSE06-D3(BJ)": 1.0, "rev-vdW-DF2": 3.0, "RPBE": -1.1}, "spread_in_decades": 2.2}, {"celsius": 600, "log10_per_second": {"r²SCAN+rVV10": 3.2, "HSE06-D3(BJ)": 1.8, "rev-vdW-DF2": 3.0, "RPBE": 0.6}, "spread_in_decades": 1.4}]}, {"of": "From the adsorbed complex over the saddle. The molecule can desorb instead, so this doesn't rank gases by how readily they react.", "rates": [{"celsius": 25, "log10_per_second": {"r²SCAN+rVV10": 10.5, "HSE06-D3(BJ)": 8.7, "rev-vdW-DF2": 11.9, "RPBE": null}, "spread_in_decades": 3.2}, {"celsius": 250, "log10_per_second": {"r²SCAN+rVV10": 11.6, "HSE06-D3(BJ)": 10.6, "rev-vdW-DF2": null, "RPBE": null}}, {"celsius": 600, "log10_per_second": {"r²SCAN+rVV10": 12.2, "HSE06-D3(BJ)": null, "rev-vdW-DF2": null, "RPBE": null}}]}, {"of": "Backwards from the path's end over the saddle. ", "rates": [{"celsius": 25, "log10_per_second": {"r²SCAN+rVV10": -54.1, "HSE06-D3(BJ)": -54.3, "rev-vdW-DF2": -47.9, "RPBE": -47.0}, "spread_in_decades": 6.4}, {"celsius": 250, "log10_per_second": {"r²SCAN+rVV10": -25.1, "HSE06-D3(BJ)": -25.1, "rev-vdW-DF2": -21.5, "RPBE": -21.0}, "spread_in_decades": 3.6}, {"celsius": 600, "log10_per_second": {"r²SCAN+rVV10": -9.6, "HSE06-D3(BJ)": -9.7, "rev-vdW-DF2": -7.5, "RPBE": -7.2}, "spread_in_decades": 2.2}]}]}, "states": {"about": "All of these are r²SCAN+rVV10's, unless a key names another method. An atom's number is its place in the cell, and a bonded neighbour is any atom within about 1.3 times the sum of the covalent radii, which at a saddle can be a mere contact. Energies count from the surface before the step, with any arriving gas far away. An imaginary wavenumber is from DFT's curvature along a direction that the optimiser's model gave, so its size is roughly a lower limit. A slab's gap and edges are those of the whole thin slab at its k-points, surface states and underside included, so they aren't the material's own. Those points omit Γ, so they can overstate even the slab's gap, and serve only to compare states. Where a molecule has no bound empty level, its LUMO is a state of its box. The dipole is the whole cell's, and is positive where its positive end is on top. Bader's charges are left out where their basins were doubtful, and on a slab with covalent bonds between like atoms, where their signs can mislead. Hirshfeld's are on another scale, and are usually several times smaller. ", "in_order": [{"state": "the surface before the step", "is": "a minimum", "bonded_neighbours_Å": {"Si53": "Ge46 2.36, Ge45 2.38, Ge50 2.45"}, "hirshfeld_charges_e": {"Si53": 0.09}, "gap_eV": {"r²SCAN+rVV10": 0.57, "HSE06-D3(BJ)": 0.92}, "band_edges_from_the_vacuum_eV": {"r²SCAN+rVV10": {"highest_filled": -5.29, "lowest_empty": -4.72}, "HSE06-D3(BJ)": {"highest_filled": -5.42, "lowest_empty": -4.51}}, "dipole_e_Å": -0.19}, {"state": "the arriving gas", "is": "a molecule of NF₃", "lengths_Å": {"F74–N73": 1.38}, "bonded_neighbours_Å": {"N73": "F76 1.38, F75 1.38, F74 1.38", "F74": "N73 1.38"}, "hirshfeld_charges_e": {"N73": 0.21, "F74": -0.07}, "homo_lumo_gap_eV": {"r²SCAN+rVV10": 8.01, "HSE06-D3(BJ)": 9.67}}, {"state": "the adsorbed complex", "is": "a minimum off the path, the lowest that was found with the gas whole, which may lie at another site", "energy_eV": -0.28, "lengths_Å": {"F74–N73": 1.38, "N73–Si51": 2.28, "F75–Si51": 3.09}, "bonded_neighbours_Å": {"Si51": "N73 2.28, Si43 2.33, Ge44 2.39, Ge56 2.48", "N73": "F75 1.37, F76 1.37, F74 1.38, Si51 2.28", "F74": "N73 1.38", "F75": "N73 1.37"}, "hirshfeld_charges_e": {"Si51": 0.06, "N73": 0.26, "F74": -0.02, "F75": -0.01}, "gap_eV": {"r²SCAN+rVV10": 0.61, "HSE06-D3(BJ)": 0.97}, "dipole_e_Å": -0.02, "other_bonds_since_the_reactants": "Si51–N73 formed"}, {"state": "the path's start", "is": "a minimum", "energy_eV": -0.21, "lengths_Å": {"F74–N73": 1.4, "Si53–F74": 3.09}}, {"state": "the saddle", "is": "a saddle", "energy_eV": -0.12, "lengths_Å": {"F74–N73": 1.54, "Si53–F74": 2.27}, "imaginary_wavenumber_per_cm": 325, "bonded_neighbours_Å": {"Si53": "F74 2.27, Ge46 2.37, Ge45 2.39, Ge50 2.46", "N73": "F75 1.35, F76 1.35, F74 1.54", "F74": "N73 1.54, Si53 2.27"}, "hirshfeld_charges_e": {"Si53": 0.09, "N73": 0.24, "F74": -0.07}, "gap_eV": {"r²SCAN+rVV10": 0.57, "HSE06-D3(BJ)": 0.94}, "dipole_e_Å": -0.05}, {"state": "the path's end", "is": "a minimum", "energy_eV": -4.12, "lengths_Å": {"F74–N73": 4.48, "Si53–F74": 1.62}, "bonded_neighbours_Å": {"Si53": "F74 1.62, Ge46 2.40, Ge45 2.41, Ge50 2.52", "N73": "F76 1.42, F75 1.43, Ge56 1.98", "F74": "Si53 1.62"}, "hirshfeld_charges_e": {"Si53": 0.17, "N73": 0.01, "F74": -0.2}, "gap_eV": {"r²SCAN+rVV10": 0.5, "HSE06-D3(BJ)": 0.8}, "dipole_e_Å": -0.6, "other_bonds_since_the_reactants": "Ge56–N73 formed"}]}, "structures": {"about": "Positions in Å of the reacting groups and the atoms that hold them, with the vacuum along +z. The minima and saddles are r²SCAN+rVV10's. The slab is periodic in its plane, so two bonded atoms may be printed a cell apart.", "the path's start": "Ge45 9.62 4.21 13.87; Ge46 12.53 7.08 14.04; Ge50 8.65 7.82 15.51; Si53 10.39 6.32 14.67; Ge56 14.20 2.17 15.53; N73 11.74 4.22 17.12; F74 10.74 5.13 17.50; F75 11.51 3.19 18.00; F76 12.86 4.82 17.66", "the saddle": "Ge45 9.59 4.18 13.87; Ge46 12.48 7.07 14.00; Ge50 8.65 7.80 15.52; Si53 10.39 6.24 14.76; Ge56 14.17 2.18 15.52; N73 12.02 4.42 16.87; F74 10.93 5.51 16.85; F75 11.47 3.58 17.78; F76 12.96 5.06 17.59", "the path's end": "Ge45 9.64 4.26 13.92; Ge46 12.41 7.05 14.03; Ge50 8.69 7.83 15.53; Si53 10.50 6.13 15.16; Ge56 14.34 2.13 14.99; N73 13.98 2.31 16.92; F74 10.94 5.60 16.62; F75 13.71 0.96 17.30; F76 15.28 2.51 17.45"}, "run_times": ["search for the step's paths with the learned potential PET-MAD and D3(BJ) (76 atoms): 748 s on 16 vCPUs (AMD EPYC).", "starts for a second search with the learned potential PET-MAD and D3(BJ) (76 atoms): 257 s on 8 vCPUs (AMD EPYC).", "searches for saddles and their ends with a learned potential, and not DFT (76 atoms): 109 s on one shared H100.", "r²SCAN+rVV10 relaxation in VASP, with the learned potential PET-MAD choosing the steps (72 atoms): 555 s on 16 vCPUs (AMD EPYC).", "r²SCAN+rVV10 single point in VASP, after a rough start in RPBE, 12 runs (72 to 76 atoms): 920 to 2,073 s each on 32 vCPUs (AMD EPYC, Intel Xeon).", "r²SCAN+rVV10 relaxation of a molecule in VASP, with the learned potential PET-MAD choosing the steps (4 atoms): 192 s on 8 vCPUs (AMD EPYC).", "r²SCAN+rVV10 single point of a molecule in VASP, after a rough start in RPBE (4 atoms): 182 s on 8 vCPUs (AMD EPYC).", "r²SCAN+rVV10 search for saddles and their ends in VASP, with the learned potential PET-MAD choosing the steps (76 atoms): 12,135 s on 32 vCPUs (AMD EPYC).", "r²SCAN+rVV10 relaxation in VASP, with the learned potential PET-MAD choosing the steps, 9 runs (76 to 78 atoms): 328 to 1,232 s each on 32 vCPUs (AMD EPYC, Intel Xeon).", "rev-vdW-DF2 single point in VASP, after a rough start in RPBE, 5 runs (72 to 76 atoms): 601 to 1,301 s each on 16 vCPUs (AMD EPYC).", "RPBE single point in VASP, after a rough start in RPBE, 5 runs (72 to 76 atoms): 339 to 589 s each on 16 vCPUs (AMD EPYC, Intel Xeon).", "HSE06-D3(BJ) single point in VASP, after a rough start in RPBE, 5 runs (72 to 76 atoms): 522 to 2,770 s each on 32 vCPUs (AMD EPYC, Intel Xeon).", "rev-vdW-DF2 single point of a molecule in VASP, after a rough start in RPBE (4 atoms): 37 s on 8 vCPUs (AMD EPYC).", "RPBE single point of a molecule in VASP, after a rough start in RPBE (4 atoms): 19 s on 8 vCPUs (AMD EPYC).", "HSE06-D3(BJ) single point of a molecule in VASP, after a rough start in RPBE (4 atoms): 32 s on 8 vCPUs (AMD EPYC).", "r²SCAN+rVV10 force constants by finite differences in VASP, 4 runs (72 to 76 atoms): 1,816 to 4,979 s each on 32 vCPUs (AMD EPYC, Intel Xeon).", "r²SCAN+rVV10 force constants by finite differences in VASP (4 atoms): 621 s on 8 vCPUs (AMD EPYC)."]}